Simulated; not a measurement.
{"formula": "Pd3Pt", "space_group": "P-6m2", "property": "a calculation that gave no result", "of": {"calculation": "magnetocrystalline anisotropy", "settings": {"functional": "r2SCAN", "self-consistent": false}}, "method": {"name": "magnetocrystalline anisotropy, for the crystal as relaxed in r²SCAN", "program": "dft"}, "notes": ["The remaining notes are on the crystal's structure and ground state.", "The magnetic orders were compared without spin–orbit coupling, which is strong on Pt, and can change which is lowest."], "caution": "The crystal's structure or ground state is in some doubt; see the notes after the results.", "structure": {"cell": {"a": 2.759, "c": 9.146}, "sites": [["Pd", "1a", 0, 0, 0], ["Pd", "2h", "1/3", "2/3", 0.2484], ["Pt", "1f", "2/3", "1/3", 0.5]], "relaxed_in": "r²SCAN", "starting_structure": "a calculated one from the Alexandria database"}, "ground_state": {"method": "r²SCAN", "program": "dft", "energy_above_hull_meV_per_atom": 24, "magnetic_order": "ferromagnetic"}, "notes_on_the_results": {"notes": ["The anisotropy is not settled, since the finest k-mesh gives K = 0.90 MJ/m³, but only to within about 0.53. Spin–orbit coupling is added to the collinear state by second variation. In r²SCAN the spin moments within atomic spheres are Pd1 0.47, Pd2 0.47, Pt 0.41 μB. The net spin moment gives μ₀M = 0.34 T. The magnetic atoms are taken to be those of Pd1, Pd2 and Pt. The finest k-mesh has 21,168 points, with 46 empty bands and a smearing of 0.1 eV.", "The remaining notes are on the crystal's structure and ground state.", "The crystal lies 24 meV per atom above another structure of this formula, one built by analogy with a form of LiPd₃, in space group Cmmm.", "DFT often gives a metal weak moments that the real one lacks, so this one's may not be real."]}, "run_times": {"this_calculation": ["r²SCAN single point with force-theorem magnetic anisotropy, 2 runs (4 atoms, 784 k-points, spin-polarised): 55 s and 2.7 min (6,272-point k-mesh for the non-self-consistent bands) on 4 vCPUs (Intel Xeon).", "r²SCAN single point with force-theorem magnetic anisotropy (4 atoms, 784 k-points, 21,168-point k-mesh for the non-self-consistent bands, spin-polarised): 2.6 min on 16 vCPUs (Intel Xeon).", "pymatgen, Ewald sums of magnetic dipoles: 1 s on 4 vCPUs (AMD EPYC).", "Together these used 56 vCPU-minutes."]}}